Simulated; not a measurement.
{"material": "Pm-3m YPt₃(100) on Fm-3m Co(100)", "family": "joints between two conductors", "design": {"substrate": "Co Fm-3m", "film": "YPt3", "fit": 1}, "method": "One abrupt interface between two stoichiometric slabs in vacuum, at 0 K, with the film strained to the substrate. Indices are on the axes of each space group's standard setting. Each crystal was relaxed beforehand in r²SCAN+rVV10 in VASP. The learned potential PET-MAD ranked its faces and endings, and with D3 chose the arrangement, and but for magnetic metals and some other magnets set the film's thinning and inner displacements and each slab's far face, which DFT holds as they are. r²SCAN+rVV10 in our DFT code (PAW, 480 eV, dipole correction) relaxed up to 6 Å on each side of the interface, and the same atoms of each slab alone, for up to three pairs of endings. The values are those of the pair with the highest work of separation less the cost of its two cuts, which is the potential's less what the bare slabs gain in DFT.", "check_against_measurements": {"summary": "The works were compared with published values for 30 pairs. The 6 pairs of solid elements, whose values rest on estimated surface energies, were 0.27 J/m² off (root mean square), but the 24 of a metal on a carbide, nitride or boride, mostly measured as liquid drops and then raised by 28% (the median by which the solid metals' calculated surface energies exceed their liquids' measured surface tensions), were 1.3 J/m² too high on average, and their differences hardly beat predicting none (1.15 against 1.26 J/m²). The work functions of 41 faces, nearly all of elements, were 0.31 eV off, and 0.11 eV too low on average. Works between other compounds, and the distance, are unchecked. About a fifth of the library was added after this comparison: most of its magnets, ordered alloys and semimetals, every crystal of over 24 atoms, and those with Pr, Nd or a noble gas.", "properties": {"work of separation": {"bar": "missed, with an error in a change of 1.18 J/m², against a bar of 0.45 and 1.44 for predicting no change", "least_change_taken_as_resolved": "1.45 J/m²"}, "contact potential": {"bar": "missed, with an error in a change of 0.41 eV, against a bar of 0.30 and 0.82 for predicting no change", "least_change_taken_as_resolved": "0.45 eV"}}}, "warnings": ["Nothing tests how far the two crystals would react in time, or whether this interface could be grown. Other faces, endings or oxygen contents can give very different values."], "substrate": {"formula": "Co", "space_group": "Fm-3m", "lattice_lengths_A": [3.502, 3.502, 3.502], "face": "(100)", "cells_in_the_ending": 1, "outer_planes_before_relaxing": "Co, Co at 1.8 Å", "bare_work_function_eV": 4.47}, "film": {"formula": "YPt3", "space_group": "Pm-3m", "lattice_lengths_A": [4.088, 4.088, 4.088], "face": "(100)", "cells_in_the_ending": 1, "outer_planes_before_relaxing": "Pt₂, YPt at 2.0 Å", "on_the_relaxed_bare_face": "each element's outermost atom lies at a depth of 0.0 Å for Pt and 2.1 Å for Y", "note": "The lattice lengths are the unstrained crystal's, and the bare levels the strained film's.", "bare_work_function_eV": 5.1}, "fit": "2 cells of YPt₃(100) on 5 of Co(100), with [01-1] along [01-3], in 30.7 Å² and 59 atoms; the film is strained by −4.2% and −4.2% in the plane and +4.2% along its normal", "values": {"work_of_separation_J_per_m2": 4.23, "shortest_distance_across_A": 2.53, "contact_potential_eV": 0.62}, "standard_errors": {}, "definitions": {"work_of_separation_J_per_m2": "The energy to part the interface into two relaxed slabs, with the film still strained.", "shortest_distance_across_A": "The shortest distance between an atom of the substrate and one of the film.", "contact_potential_eV": "The film's work function less the substrate's, on the bare faces that join."}, "search": ["the learned potential PET-MAD, with D3's dispersion, relaxed 32 placings of 2 pairs of endings, and has a work of separation of 4.73 J/m² for this one", "YPt₃ ends, before relaxing and in one cell of its face, in Pt₂, YPt at 2.0 Å", "the potential has no spin, and was given Ni in place of Co", "in the search, ferromagnetic Co kept its bulk's structure throughout"], "other_endings": ["in the same DFT with YPt₃ ending in YPt, Pt₂ at 2.0 Å, which ranks 1.17 J/m² behind: contact potential −0.57 eV and work of separation 3.15 J/m², with a bare work function of 3.91 eV for YPt₃ and Pt–Co nearest across (its joined cell's furthest atom, of Pt, moved 0.39 Å)"], "bonding": "shortest distance across 2.53 Å (Pt–Co, the film's atom first); contacts within 1.17 times their covalent radii and 0.7 Å of both atoms' shortest: Pt–Co 52.2 per nm² at 2.53–2.88 Å", "structure": {"cell_A": [[2.476, 4.953, 0.0], [-4.953, 2.476, 0.0], [0.0, 0.0, 38.4]], "symbols": "Co Co Co Co Co Co Co Co Co Co Co Co Co Co Co Co Co Co Co Co Co Co Co Co Co Co Co Co Co Co Co Co Co Co Co Y Pt Pt Pt Y Pt Pt Pt Y Pt Pt Pt Y Pt Pt Pt Y Pt Pt Pt Y Pt Pt Pt", "substrate_atoms": 35, "positions_from_the_learned_potential_A": [[-2.48, 2.48, 7.42], [-1.24, 3.71, 9.17], [-2.48, 2.48, 10.92], [-1.24, 3.71, 12.67], [-2.48, 2.48, 14.42], [-1.24, 3.71, 16.17], [-2.48, 2.48, 17.92], [-2.48, 4.95, 7.42], [-1.24, 6.19, 9.17], [-2.48, 4.95, 10.92], [-1.24, 6.19, 12.67], [-2.48, 4.95, 14.42], [-1.24, 6.19, 16.17], [-2.48, 4.95, 17.92], [0.0, 0.0, 7.42], [-3.71, 3.71, 9.17], [0.0, 0.0, 10.92], [-3.71, 3.71, 12.67], [0.0, 0.0, 14.42], [-3.71, 3.71, 16.17], [0.0, 0.0, 17.92], [0.0, 2.48, 7.42], [1.24, 3.71, 9.17], [0.0, 2.48, 10.92], [1.24, 3.71, 12.67], [0.0, 2.48, 14.42], [1.24, 3.71, 16.17], [0.0, 2.48, 17.92], [0.0, 4.95, 7.42], [-1.24, 1.24, 9.17], [0.0, 4.95, 10.92], [-1.24, 1.24, 12.67], [0.0, 4.95, 14.42], [-1.24, 1.24, 16.17], [0.0, 4.95, 17.92], [-2.48, 4.95, 30.98], [-0.01, 3.71, 30.59], [-0.62, 5.57, 28.6], [-1.86, 3.09, 28.6], [-2.48, 4.95, 26.47], [-0.0, 3.71, 26.42], [-0.62, 5.57, 24.33], [-1.85, 3.09, 24.33], [-2.48, 4.94, 22.11], [-0.0, 3.71, 22.33], [-0.9, 6.13, 19.91], [-1.3, 3.38, 19.91], [-1.24, 1.23, 30.98], [-3.72, 2.47, 30.59], [0.61, 1.85, 28.6], [1.85, 4.33, 28.6], [-1.24, 1.23, 26.47], [-3.72, 2.47, 26.42], [0.61, 1.84, 24.33], [1.85, 4.33, 24.33], [-1.24, 1.23, 21.97], [-3.72, 2.47, 22.33], [-4.05, 3.78, 19.91], [1.3, 4.04, 19.91]], "relaxed_positions_A": [[-2.48, 2.48, 7.42], [-1.24, 3.71, 9.17], [-2.48, 2.48, 10.92], [-1.24, 3.71, 12.67], [-2.48, 2.47, 14.42], [-1.25, 3.73, 16.17], [-2.5, 2.48, 17.85], [-2.48, 4.95, 7.42], [-1.24, 6.19, 9.17], [-2.48, 4.95, 10.92], [-1.24, 6.19, 12.67], [-2.48, 4.95, 14.41], [-1.25, 6.18, 16.17], [-2.48, 4.95, 18.03], [0.0, 0.0, 7.42], [-3.71, 3.71, 9.17], [0.0, 0.0, 10.92], [-3.71, 3.71, 12.67], [0.0, 0.01, 14.42], [-3.7, 3.73, 16.17], [0.02, -0.01, 17.85], [0.0, 2.48, 7.42], [1.24, 3.71, 9.17], [0.0, 2.48, 10.92], [1.24, 3.71, 12.67], [-0.01, 2.48, 14.42], [1.25, 3.7, 16.17], [0.01, 2.5, 17.85], [0.0, 4.95, 7.42], [-1.24, 1.24, 9.17], [0.0, 4.95, 10.92], [-1.24, 1.24, 12.67], [0.01, 4.95, 14.42], [-1.24, 1.24, 16.19], [-0.01, 4.93, 17.85], [-2.48, 4.95, 31.03], [-0.0, 3.71, 30.64], [-0.62, 5.57, 28.65], [-1.86, 3.09, 28.65], [-2.48, 4.95, 26.52], [-0.0, 3.71, 26.48], [-0.62, 5.57, 24.34], [-1.85, 3.09, 24.34], [-2.48, 4.95, 22.14], [-0.0, 3.71, 22.3], [-0.89, 6.13, 19.89], [-1.29, 3.37, 19.89], [-1.24, 1.23, 31.03], [-3.72, 2.47, 30.64], [0.62, 1.85, 28.65], [1.86, 4.33, 28.65], [-1.24, 1.23, 26.52], [-3.72, 2.47, 26.48], [0.61, 1.85, 24.34], [1.85, 4.33, 24.34], [-1.24, 1.23, 22.02], [-3.72, 2.47, 22.3], [-4.06, 3.77, 19.89], [1.29, 4.06, 19.89]], "largest_force_eV_per_A": 0.071}, "run_times": ["structure search with the learned potential PET-MAD and D3 (59 atoms): 88 s on 16 vCPUs (AMD EPYC).", "r²SCAN+rVV10 relaxation of a slab in our DFT code, 5 runs (24 to 59 atoms): 54 to 678 s each on 16 vCPUs (AMD EPYC, Intel Xeon).", "r²SCAN+rVV10 single point of a slab in our DFT code, 5 runs (24 to 59 atoms): 24 to 427 s each on 16 vCPUs (AMD EPYC)."]}